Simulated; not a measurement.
{"formula": "Zr2MnSi2", "space_group": "P4/mbm", "property": "optical response and colour of a metal", "method": {"name": "r²SCAN", "program": "dft", "known_error": "In our tests on 21 metals, its reflectance near 633 nm missed the measured one by 4 percentage points in the median, but by 19 to 28 in copper, TiN and AuAl₂, and in an earlier test by 38 in VN."}, "notes": ["The spectrum is that of independent particles, without local fields or spin–orbit coupling. The free electrons' damping isn't calculated, but taken as 0.1 eV. The transitions between bands are smeared by 0.1 eV, and their lifetimes, which would smooth peaks and dips, are left out.", "A reflectance is a flat surface's at normal incidence, and the colour is that of its mirror reflection in daylight. They and ε are means over polarisations. The film is free-standing and has that mean ε, and the sunlight is AM1.5G. The sphere is far smaller than the wavelength, and a value for a range is a mean over photon energy.", "These are the figures of the magnetic order that is given, and can change much with that order. The plasma energy and colour can be far off if the moments are false.", "The lowest plasmon is taken as the first energy at which ε₁ rises through zero with an ε₂ under 2, or under 5 if that zero is sharp. The strongest peak of energy loss can lie far higher. Over 8 eV ε₁ often grazes zero, so the plasmon can be many eV wide, and another zero could have counted. Its energy hasn't been tested against measurement.", "The remaining notes are on the crystal's structure and ground state.", "r²SCAN can give a metal moments that are too large, or that the real one lacks, and can choose the wrong order."], "caution": "The crystal's structure or ground state is in some doubt; see the notes after the results.", "values": {"unscreened_plasma_energy_of_free_electrons_eV": 2.79, "least_unscreened_plasma_energy_over_polarisations_eV": 2.4, "polarisation_of_plasmon_and_onset": "across c", "lowest_plasmon_eV": 17.9, "interband_onset_eV": null, "reflectance_percent": {"450 nm": 45, "550 nm": 47, "633 nm": 49, "650 nm": 50}, "permittivity_at_633_nm": {"ε1": 3.9, "ε2": 18}, "interband_ε2": {"0.5 eV": 38, "0.75 eV": 34, "1 eV": 30, "1.25 eV": 29, "1.5 eV": 25, "2 eV": 18, "3 eV": 14, "5 eV": 11}, "colour_CIELAB": {"L*": 74, "a*": 2, "b*": 2, "C*": 3}, "sunlight_absorbed_by_an_opaque_piece_percent": 48, "daylight_through_a_10_nm_film_percent": 27, "width_of_hyperbolic_range_eV": 0.0, "absorption_of_a_small_sphere_in_water_um2_per_um3": {"400 to 700 nm": 14, "700 to 1350 nm": 4.9}, "mean_interband_ε2_from_800_to_2500_nm": 30}, "structure": {"cell": {"a": 6.608, "c": 3.91}, "sites": [["Zr", "4g", 0.1742, 0.6742, 0], ["Mn", "2b", 0, 0, 0.5], ["Si", "4h", 0.3721, 0.8721, 0.5]], "relaxed_in": "r²SCAN", "starting_structure": "a calculated one from the Alexandria database"}, "ground_state": {"method": "r²SCAN", "program": "dft", "energy_above_hull_meV_per_atom": 70, "magnetic_order": "ferromagnetic"}, "notes_on_the_results": {"notes": ["The free electrons' plasma energy is 2.79 eV (3.0 across c and 2.4 along c). The plasmon is given for light polarised across c, where the crystal conducts best. That polarisation's ε₁ first rises through zero at 0.52 eV, but with an ε₂ of 42 that is too damped to count as a plasmon. The lowest zero that is sharp, or has little loss, is the plasmon at 17.90 eV.", "For light polarised across c, the ε₂ of the transitions between bands is already over 1 at 0.3 eV, the lowest energy that is looked at, so no onset is given. A clear window, in which it stays under 1 just above the plasmon, is looked for only where the plasmon lies under 5 eV.", "The absorption of a small sphere of it in water has no strong, clear peak between 0.5 and 5 eV, but rises to 45 μm² per μm³ by 5 eV. The sphere's plasmon needs ε₁ near −3.5 and a small ε₂.", "From 5.21 eV to 5.58 eV, ε₁ is negative for one polarisation and positive for another, and that is the widest of several such stretches. But to count as hyperbolic it has to be larger in size than ε₂ in both, and no such range is 0.05 eV wide. Within that stretch it comes nearest at 5.36 eV, where ε is 0.65 + 8.5i across c and −0.35 + 11i along c.", "The remaining notes are on the crystal's structure and ground state.", "Another structure of this formula, one built by analogy with a form of Zr₂CoSi₂, in space group C2/m, lies 25 meV per atom below the crystal."]}, "run_times": {"this_property": ["r²SCAN single point with independent-particle optics (10 atoms, 504 k-points, 252-point k-mesh for the optics, 133 bands, k·p interpolation between the k-points, spin-polarised): 3.3 min on 4 vCPUs (Intel Xeon)."]}}